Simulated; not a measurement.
{"formula": "LiAgRhF5", "space_group": "C2/c", "property": "band gap", "method": {"name": "HSE06, without phonons or spin–orbit coupling, but for the values that name the coupling", "program": "dft", "known_error": "In our tests on 13 compounds of Ru, Rh or Os without moments, to which it gave under 2.3 eV, HSE06's gap was always wider than the measured one, by 0.35 eV on average."}, "notes": ["If this gap lies between the filled and the empty d levels of Rh, excitations within that shell can absorb light far below it.", "HSE06's band edges were sought on its k-mesh, at points where the ground state's bands lie at or near their edges, and where its own levels pointed to a narrower gap. So a place that symmetry doesn't fix is usually taken from those bands, and is only rough.", "Coordinates of k are in the reciprocal axes of the conventional cell."], "values": {"band_gap_eV": 3.53, "gap_type": "indirect", "valence_top_at": "Γ", "conduction_bottom_at": "zone-boundary point k = (0, 1, 0)", "least_direct_gap_eV": 3.59, "least_direct_gap_at": "near k = (0.24, 1, 0)", "band_gap_with_spin_orbit_eV": 3.52}, "structure": {"cell": {"a": 6.61, "b": 9.335, "c": 7.224, "beta": 111.4}, "sites": [["Li", "4e", 0, 0.3125, 0.25], ["Ag", "4e", 0, 0.65, 0.25], ["Rh", "4a", 0, 0, 0], ["F", "4e", 0, 0.9125, 0.25], ["F", "8f", 0.1146, 0.1894, 0.1139], ["F", "8f", 0.1954, 0.4367, 0.4327]], "relaxed_in": "r²SCAN", "starting_structure": "a calculated one from the Alexandria database"}, "ground_state": {"method": "r²SCAN", "program": "dft", "energy_above_hull_meV_per_atom": 10, "band_gap_eV": 1.74, "magnetic_order": "none"}, "notes_on_the_results": {"notes": ["The gap with spin–orbit coupling is HSE06's, less the 0.01 eV that the coupling takes from the gap in r²SCAN on this structure."]}, "run_times": {"this_property": ["HSE06 single point with band energies (16 atoms, 48 k-points, bands at 6 k-points): 32 s on 16 vCPUs (Intel Xeon).", "r²SCAN+SOC single point with band energies (16 atoms, 48 k-points, with a search for the band edges over many further k-points): 9 s on 16 vCPUs (Intel Xeon).", "Together these used 11 vCPU-minutes.", "Of these, the runs added for a study of the band edges with spin–orbit coupling (methods run: r²SCAN+SOC) used 2.4 vCPU-minutes.", "A calculation may also rest on runs that weren't added for it."]}}